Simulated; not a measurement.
{"formula": "KAc2US6", "space_group": "R3", "property": "orbital make-up of the electronic states", "method": {"name": "r²SCAN+rVV10, with Löwdin's projections of the states", "program": "our DFT code", "known_error": "In our tests on 61 crystals, our DFT code and VASP agreed within 0.05 eV on a centre and 1 point on a share nine times in ten, but another choice of orbitals often changes a share by 10 to 60% of itself, and typically moves a centre by 0.1 eV, or by 0.3 for an early metal's d and 0.7 for a metal's p."}, "notes": ["Our DFT code projects the states on free atoms' orbitals, made orthogonal by Löwdin's method, and our own script averages over energy, so counts and shares are approximate.", "A shell's centre is the mean energy of the middle 80% of its filled states, over all its element's atoms, and its marks are the means around their 10% and 90% points. Its count includes its share of the bonds, so a formally empty shell has one too.", "Energies are from the valence-band top, and states are counted down to −12 eV, or −17 for K 3p, Ac 6d, U 6d and S 3p. A shell may have gaps between its marks, so its centre is a mean and needn't be a level. Weight in a distant band can pull a mark far out, and the centre too.", "In reality the 5f states of U are much changed by spin–orbit coupling and by correlation, which are left out, so their figures are only a rough guide.", "The shares of the highest filled and the lowest empty state are means over any states that are degenerate with them. Those within 0.3 eV can differ, since a flatter band nearby can outweigh that state.", "The rest of the states lies in shells that aren't named, such as most elements' outer s, or in no orbital, as between the atoms. Most metals' empty p shells aren't projected on, so their neighbours' counts and shares take in part of that weight.", "The d shells of Ac and U are wide enough to take in part of the neighbours' states, so their weight in the filled states can be too high.", "The f shell of Ac is empty in the free atom, so its count is mixed in from other states, and its weight in the filled states depends much on the projection.", "The remaining notes are on the crystal's structure and ground state.", "A partly filled 5f shell has several states in r²SCAN, and a calculation can end in one that is up to 0.1 eV per atom above the lowest, with another gap and another ranking of the magnetic orders.", "The ground state's moments on uranium are the spins alone, without the orbital moments that spin–orbit coupling brings. The real moments on uranium, and their order, may be quite different, or they may vanish.", "r²SCAN puts the filled 5f levels of uranium too high and the empty ones too low, so the real gap may be much wider than r²SCAN's.", "With spin–orbit coupling a gap in r²SCAN+rVV10 is usually too narrow, so it needn't be nearer the real one than the gap without.", "r²SCAN+rVV10 can choose the wrong magnetic order, or give one to a crystal that really has none."], "caution": "The crystal's structure or ground state is in some doubt; see the notes after the results.", "structure": {"cell": {"a": 7.425, "c": 18.901}, "sites": [["K", "3a", 0, 0, 0], ["Ac", "3a", 0, 0, 0.214], ["Ac", "3a", 0, 0, 0.7282], ["U", "3a", 0, 0, 0.5191], ["S", "9b", 0.0498, 0.3428, 0.1143], ["S", "9b", 0.0681, 0.6766, 0.2745]], "relaxed_in": "r²SCAN+rVV10", "starting_structure": "a calculated one from the Alexandria database"}, "values": {"filled_shells": {"K 3p": {"electrons_per_atom": 6.0, "centre_eV": -12.82, "lower_mark_eV": -12.9, "upper_mark_eV": -12.3}, "Ac 6d": {"electrons_per_atom": 1.7, "centre_eV": null, "lower_mark_eV": null, "upper_mark_eV": -1.3}, "Ac 5f": {"electrons_per_atom": 0.5, "centre_eV": -2.65, "lower_mark_eV": -11.1, "upper_mark_eV": -0.8}, "U 6d": {"electrons_per_atom": 2.6, "centre_eV": null, "lower_mark_eV": null, "upper_mark_eV": -1.9}, "U 5f": {"electrons_per_atom": 2.8, "centre_eV": -0.88, "lower_mark_eV": -2.0, "upper_mark_eV": 0.0}, "S 3p": {"electrons_per_atom": 4.6, "centre_eV": -1.82, "lower_mark_eV": -3.0, "upper_mark_eV": -0.8}}, "shares_within_0.3_eV_of_the_valence_band_top_percent": {"U 5f": 96, "S 3p": 3}, "shares_within_0.3_eV_of_the_conduction_band_bottom_percent": {"U 5f": 68, "S 3p": 20, "Ac 6d": 5, "Ac 5f": 2, "U 6d": 1, "the rest": 4}, "shares_of_the_highest_filled_state_percent": {"U 5f": 95, "S 3p": 3}, "shares_of_the_lowest_empty_state_percent": {"U 5f": 75, "S 3p": 14, "Ac 6d": 3, "Ac 5f": 2, "the rest": 5}, "other_spins_edge_below_the_valence_band_top_eV": 0.59, "other_spins_edge_above_the_conduction_band_bottom_eV": 0.46, "top_and_bottom_have_opposite_spins": false}, "ground_state": {"method": "r²SCAN+rVV10", "program": "our DFT code", "energy_above_hull_meV_per_atom": 111, "magnetic_order": "ferromagnetic", "kind_of_order_is_decided_in_this_method": false}, "notes_on_the_results": {"notes": ["Part of Ac 6d lies far down, among the s bands, which pull its lower mark down to −11.4 eV, and can pull its centre too, which comes out at −3.58 eV, so neither is given as a value.", "Part of U 6d lies far down, among the s bands, which pull its lower mark down to −11.7 eV, and can pull its centre too, which comes out at −4.23 eV, so neither is given as a value.", "The highest energy at which K 3p holds most of the states is −12.75 eV, and the next band begins 0.50 eV above that.", "The remaining notes are on the crystal's structure and ground state.", "The magnetic order is undecided, since the lowest states are too close to rank with confidence. The spins lie 7.4 Å or more apart and hardly couple, so they would be paramagnetic at all but the lowest temperatures."]}, "run_times": {"this_property": ["Our DFT code, r²SCAN+rVV10 single point with density of states (10 atoms, 4×4×4 k-mesh, 9×9×9 k-mesh for the density of states, spin-polarised): 94 s on 16 vCPUs (Intel Xeon)."]}}